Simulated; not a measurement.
{"formula": "NaNbO3", "space_group": "Pbcm", "property": "the gap and the moments in a hybrid functional", "method": {"name": "a hybrid functional, starting from the crystal as relaxed in r²SCAN", "program": "dft", "settings": {"hybrid": "r2SCANh"}, "run_in": "r²SCANh", "as_run": ["The DFT code calculated the crystal as relaxed in r²SCAN, with no atom moved, in r²SCANh, which has 10% exact exchange at every range, with the rest of exchange and correlation from r²SCAN."], "in_general": "Bands and any moments are made self-consistent in the hybrid from the ground state's magnetic order, with atoms held and without spin–orbit coupling. The less a crystal screens, the more exact exchange it needs. In our tests against 125 nonmagnetic solids' measured gaps, HSE06 was mostly nearer where PBE0 gave under 5 eV, which averaged 0.5 too wide. PBE0 was nearer above. Beyond 6.5 eV both fell short. The DFT code gives the levels and the moments, and our own scripts find the band edges among them."}, "notes": ["The DFT code calculated the crystal as relaxed in r²SCAN, with no atom moved, in r²SCANh, which has 10% exact exchange at every range, with the rest of exchange and correlation from r²SCAN."], "structure": {"cell": {"a": 5.503, "b": 5.579, "c": 15.452}, "sites": [["Na", "4c", 0.2582, 0.25, 0], ["Na", "4d", 0.2598, 0.2034, 0.25], ["Nb", "8e", 0.2438, 0.724, 0.1252], ["O", "4c", 0.6827, 0.25, 0], ["O", "4d", 0.1812, 0.7752, 0.25], ["O", "8e", 0.0411, 0.0449, 0.1079], ["O", "8e", 0.4579, 0.0337, 0.6428]], "relaxed_in": "r²SCAN", "starting_structure": "a measured one from the Crystallography Open Database"}, "values": {"band_gap_by_r²SCANh_in_eV": 3.7}, "notes_on_the_results": {"notes": ["Band gap (r²SCANh): 3.70 eV, direct, at Γ. The valence bands are as high at the zone-boundary point k = (0.5, 0.5, 0), to within 0.01 eV. r²SCAN's own gap is 2.91 eV, and direct. Here k is in the reciprocal axes of the conventional cell."]}, "run_times": {"this_calculation": ["r²SCANh single point with band energies (40 atoms, 18 k-points, bands at 9 k-points): 52 s on 16 vCPUs (AMD EPYC)."]}}